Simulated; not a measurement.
{"formula": "CaGaSnH", "space_group": "P3m1", "property": "effective masses", "method": {"name": "r²SCAN without spin–orbit coupling or phonons, as the bare bands' conductivity masses, averaged over each edge's carriers at 300 K", "program": "The DFT code and BoltzTraP2 26.3.1", "known_error": "In our tests against HSE06 with spin–orbit coupling, r²SCAN's mean masses were 8% off for the electrons of 12 semiconductors and 13% off for the holes of nine, which were mostly too light."}, "notes": ["A carrier's mass is the harmonic mean over directions.", "The distance to the next band is the least at one k-point, among the states within 0.1 eV of the edge.", "Spin–orbit coupling on its heavy atoms can change the masses markedly.", "Spin–orbit coupling splits a degenerate valence top, and can make the holes' density-of-states mass lighter.", "Coordinates of k are in the reciprocal axes of the conventional cell.", "The remaining notes are on the crystal's structure and ground state.", "With spin–orbit coupling a gap in r²SCAN is usually too narrow, so it needn't be nearer the real one than the gap without."], "caution": "Some of these results are doubtful; see the notes after them.", "values": {"electron_mass_mₑ": 0.29, "electron_masses_by_direction_mₑ": {"in the ab plane": 0.32, "along c": 0.25}, "electron_density_of_states_mass_mₑ": 0.69, "effective_density_of_conduction_states_at_300_K_per_cm3": 1.4e+19, "conduction_bottom_at": "K", "distance_to_the_next_conduction_band_eV": 0.64, "hole_mass_mₑ": 0.16, "hole_masses_by_direction_mₑ": {"in the ab plane": 0.12, "along c": 0.59}, "hole_density_of_states_mass_mₑ": 0.32, "effective_density_of_valence_states_at_300_K_per_cm3": 4.5e+18, "valence_top_at": "A", "distance_to_the_next_valence_band_eV": 0.0}, "structure": {"cell": {"a": 4.35, "c": 4.953}, "sites": [["Ca", "1a", 0, 0, 0], ["Ga", "1b", "1/3", "2/3", 0.387], ["Sn", "1c", "2/3", "1/3", 0.5513], ["H", "1b", "1/3", "2/3", 0.0438]], "relaxed_in": "r²SCAN", "starting_structure": "a calculated one from the Materials Project"}, "ground_state": {"method": "r²SCAN", "program": "dft", "energy_above_hull_meV_per_atom": 24, "magnetic_order": "none"}, "notes_on_the_results": {"notes": ["Two bands meet at the valence top, to within 5 meV.", "HSE06 puts the conduction bottom near k = (0.43, 0, 0.13), so the electrons' masses may differ from these.", "The remaining notes are on the crystal's structure and ground state.", "At its size, the gap in r²SCAN is typically 20 to 40% too narrow, by our tests, and can be under half the real one."]}, "run_times": {"this_property": ["r²SCAN single point with band energies, 5 runs (4 atoms, 336 k-points): from 11 s (bands at 102 k-points) to 20 s (bands at 242 k-points) on 4 vCPUs (Intel Xeon), summing to 71 s.", "BoltzTraP2, band interpolation and Boltzmann transport (4 atoms, 4 bands, 576 irreducible k-points): 9 s on 4 vCPUs (AMD EPYC).", "Together these used 5.3 vCPU-minutes."]}}